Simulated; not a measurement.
{"series": "The ions of RuMeFₙ, in the gas", "what_changes": "the number of F ligands, n", "about": "These values are gathered from the members' own records, and the series may have further members that aren't given here. A pair of members is compared in the methods that have both. The methods disagree on it if two put it in opposite orders, each by more than any stated margin, and it's otherwise too close to tell if one is within that margin. Signs are counted likewise. A percentage is null where the mean size is within the margin. Agreement between methods doesn't show that they're right.", "quantities": [{"quantity": "the vertical ionisation energy, in eV", "methods_and_checks": ["Single points in PySCF, in a triple-zeta basis with diffuse functions (quadruple zeta for CCSD(T)), on ωB97X-D3(BJ) structures, with a shared spin–orbit shift and, unless the value is vertical, zero-point energy. A member may never have been made. The check that follows covers only the members that are marked as within it. On 24 measured vertical ionisation energies of transition metals' compounds (d⁰ and d¹⁰ halides and oxides, metallocenes and two carbonyls), ωB97M-V is off by a mean of 0.22 eV (2.3%), which passes the limit of 5% that was set beforehand, as do its trends."], "members": [{"member": "RuMe", "ωB97M-V": 7.53, "PBE0-D3(BJ)": 7.5, "r²SCAN-D4": 7.51, "B2GP-PLYP-D3(BJ)": 7.48, "CCSD(T)": 7.46}, {"member": "RuMeF", "note": "In the reference determinant of CCSD(T), RuMeF⁺ at the neutral's structure is a mixture of spins (⟨S²⟩ is 4.14, against 3.75 for a pure quartet), which makes CCSD(T) and B2GP-PLYP-D3(BJ) less sure.", "ωB97M-V": 9.25, "PBE0-D3(BJ)": 9.29, "r²SCAN-D4": 9.18, "B2GP-PLYP-D3(BJ)": 9.47, "CCSD(T)": 9.48}, {"member": "RuMeF2", "ωB97M-V": 9.88, "PBE0-D3(BJ)": 9.68, "r²SCAN-D4": 9.39, "B2GP-PLYP-D3(BJ)": 9.77, "CCSD(T)": 9.75}, {"member": "RuMeF3", "note": "The singlet of RuMeF3 lies too close to its triplet to be sure of its spin.", "ωB97M-V": 10.31, "PBE0-D3(BJ)": 10.06, "r²SCAN-D4": 9.65, "B2GP-PLYP-D3(BJ)": 10.12, "CCSD(T)": 10.16}], "agreement": {"margin": 0.05, "all methods": {"on_each_member's_sign": {"agree": 4, "disagree": 0}, "on_each_pair's_order": {"agree": 6, "disagree": 0}}, "PBE0-D3(BJ) against ωB97M-V": {"on_each_member's_sign": {"agree": 4, "disagree": 0}, "on_each_pair's_order": {"agree": 6, "disagree": 0}, "mean_difference": -0.11, "mean_absolute_difference_as_percent_of_the_mean_size": 1.4, "mean_absolute_difference_in_changes_between_members_as_percent_of_their_mean_size": 11.6}, "r²SCAN-D4 against ωB97M-V": {"on_each_member's_sign": {"agree": 4, "disagree": 0}, "on_each_pair's_order": {"agree": 6, "disagree": 0}, "mean_difference": -0.31, "mean_absolute_difference_as_percent_of_the_mean_size": 3.4, "mean_absolute_difference_in_changes_between_members_as_percent_of_their_mean_size": 26.1}, "B2GP-PLYP-D3(BJ) against ωB97M-V": {"on_each_member's_sign": {"agree": 4, "disagree": 0}, "on_each_pair's_order": {"agree": 6, "disagree": 0}, "mean_difference": -0.0325, "mean_absolute_difference_as_percent_of_the_mean_size": 1.5, "mean_absolute_difference_in_changes_between_members_as_percent_of_their_mean_size": 14.4}, "CCSD(T) against ωB97M-V": {"on_each_member's_sign": {"agree": 4, "disagree": 0}, "on_each_pair's_order": {"agree": 6, "disagree": 0}, "mean_difference": -0.03, "mean_absolute_difference_as_percent_of_the_mean_size": 1.6, "mean_absolute_difference_in_changes_between_members_as_percent_of_their_mean_size": 13.4}}}, {"quantity": "the adiabatic ionisation energy, in eV", "methods_and_checks": ["Single points in PySCF, in a triple-zeta basis with diffuse functions (quadruple zeta for CCSD(T)), on ωB97X-D3(BJ) structures, with a shared spin–orbit shift and, unless the value is vertical, zero-point energy. A member may never have been made. Each ion has the lowest form that any start reached. Other isomers weren't searched for, and may lie lower. The check that follows covers only the members that are marked as within it. On 23 measured adiabatic ionisation energies of transition metals' compounds (small oxides, carbonyls, Cp compounds and three monofluorides), ωB97M-V is off by a mean of 0.22 eV (2.9%), which passes the limit of 5% that was set beforehand, as do its trends."], "members": [{"member": "RuMe", "note": "The triplet of RuMe⁺ lies too close to its quintet to be sure of its spin.", "ωB97M-V": 7.51, "PBE0-D3(BJ)": 7.46, "r²SCAN-D4": 7.46, "B2GP-PLYP-D3(BJ)": 7.44, "CCSD(T)": 7.42}, {"member": "RuMeF", "ωB97M-V": 8.41, "PBE0-D3(BJ)": 8.39, "r²SCAN-D4": 8.25, "B2GP-PLYP-D3(BJ)": 8.5, "CCSD(T)": 8.54}, {"member": "RuMeF2", "note": "The triplet of RuMeF2⁺ lies too close to its quintet to be sure of its spin.", "ωB97M-V": 9.76, "PBE0-D3(BJ)": 9.55, "r²SCAN-D4": 9.29, "B2GP-PLYP-D3(BJ)": 9.64, "CCSD(T)": 9.64}, {"member": "RuMeF3", "note": "RuMeF3⁺ has 1 stretched or broken Ru–C bond (3.20 Å) and 1 new C–F contact at a bonding distance (1.48 Å). So this value isn't comparable with an intact ion's. The methods disagree on the spin of RuMeF3⁺: the quartet is lower in PBE0-D3(BJ) and r²SCAN-D4, by up to 0.61 eV. The relaxed RuMeF3⁺ is taken as the doublet in every method. In r²SCAN-D4 the adiabatic ionisation energy is above the vertical one, by up to 0.49 eV in electronic energy, which a method's own lowest structures and states couldn't give. These are single points on ωB97X-D3(BJ)'s, so at least one of the two values is poor there. Its own record has more doubts.", "ωB97M-V": 9.72, "PBE0-D3(BJ)": 9.93, "r²SCAN-D4": 10.19, "B2GP-PLYP-D3(BJ)": 10.0, "CCSD(T)": 9.98}], "agreement": {"margin": 0.05, "all methods": {"on_each_member's_sign": {"agree": 4, "disagree": 0}, "on_each_pair's_order": {"agree": 5, "disagree": 0, "too_close_to_tell": 1}}, "PBE0-D3(BJ) against ωB97M-V": {"on_each_member's_sign": {"agree": 4, "disagree": 0}, "on_each_pair's_order": {"agree": 5, "disagree": 0, "too_close_to_tell": 1}, "mean_difference": -0.0175, "mean_absolute_difference_as_percent_of_the_mean_size": 1.4, "mean_absolute_difference_in_changes_between_members_as_percent_of_their_mean_size": 16.0}, "r²SCAN-D4 against ωB97M-V": {"on_each_member's_sign": {"agree": 4, "disagree": 0}, "on_each_pair's_order": {"agree": 5, "disagree": 0, "too_close_to_tell": 1}, "mean_difference": -0.0525, "mean_absolute_difference_as_percent_of_the_mean_size": 3.2, "mean_absolute_difference_in_changes_between_members_as_percent_of_their_mean_size": 36.4}, "B2GP-PLYP-D3(BJ) against ωB97M-V": {"on_each_member's_sign": {"agree": 4, "disagree": 0}, "on_each_pair's_order": {"agree": 5, "disagree": 0, "too_close_to_tell": 1}, "mean_difference": 0.045, "mean_absolute_difference_as_percent_of_the_mean_size": 1.6, "mean_absolute_difference_in_changes_between_members_as_percent_of_their_mean_size": 16.9}, "CCSD(T) against ωB97M-V": {"on_each_member's_sign": {"agree": 4, "disagree": 0}, "on_each_pair's_order": {"agree": 5, "disagree": 0, "too_close_to_tell": 1}, "mean_difference": 0.045, "mean_absolute_difference_as_percent_of_the_mean_size": 1.7, "mean_absolute_difference_in_changes_between_members_as_percent_of_their_mean_size": 16.9}}}, {"quantity": "the adiabatic electron affinity, in eV", "methods_and_checks": ["Single points in PySCF, in a triple-zeta basis with diffuse functions (quadruple zeta for CCSD(T)), on ωB97X-D3(BJ) structures, with a shared spin–orbit shift and, unless the value is vertical, zero-point energy. A member may never have been made. Each ion has the lowest form that any start reached. Other isomers weren't searched for, and may lie lower. The check that follows covers only the members that are marked as within it. On 36 measured adiabatic electron affinities of transition metals' compounds (mostly oxides and carbonyls, with only two halides), ωB97M-V is off by a mean of 0.20 eV (9.8%), which passes the limit of 12% that was set beforehand, as do its trends."], "members": [{"member": "RuMe", "note": "In ωB97M-V, RuMe⁻ is a mixture of spins (⟨S²⟩ is 2.24, against 2.00 for a pure triplet), and no energy is corrected for that.", "ωB97M-V": 0.7, "PBE0-D3(BJ)": 0.64, "r²SCAN-D4": 0.78, "B2GP-PLYP-D3(BJ)": 0.59, "CCSD(T)": 0.83}, {"member": "RuMeF", "note": "RuMeF⁻ keeps 1 imaginary mode, of up to 73i cm⁻¹, which pushing the atoms that way didn't remove.", "ωB97M-V": 1.86, "PBE0-D3(BJ)": 1.63, "r²SCAN-D4": 1.67, "B2GP-PLYP-D3(BJ)": 1.84, "CCSD(T)": 1.84}, {"member": "RuMeF2", "ωB97M-V": 1.94, "PBE0-D3(BJ)": 1.75, "r²SCAN-D4": 1.74, "B2GP-PLYP-D3(BJ)": 1.88, "CCSD(T)": 1.91}, {"member": "RuMeF3", "note": "The singlet of RuMeF3 lies too close to its triplet to be sure of its spin.", "ωB97M-V": 3.17, "PBE0-D3(BJ)": 3.03, "r²SCAN-D4": 2.96, "B2GP-PLYP-D3(BJ)": 3.16, "CCSD(T)": 3.25}], "agreement": {"margin": 0.05, "all methods": {"on_each_member's_sign": {"agree": 4, "disagree": 0}, "on_each_pair's_order": {"agree": 5, "disagree": 0, "too_close_to_tell": 1}}, "PBE0-D3(BJ) against ωB97M-V": {"on_each_member's_sign": {"agree": 4, "disagree": 0}, "on_each_pair's_order": {"agree": 6, "disagree": 0}, "mean_difference": -0.155, "mean_absolute_difference_as_percent_of_the_mean_size": 8.1, "mean_absolute_difference_in_changes_between_members_as_percent_of_their_mean_size": 7.5}, "r²SCAN-D4 against ωB97M-V": {"on_each_member's_sign": {"agree": 4, "disagree": 0}, "on_each_pair's_order": {"agree": 6, "disagree": 0}, "mean_difference": -0.13, "mean_absolute_difference_as_percent_of_the_mean_size": 8.9, "mean_absolute_difference_in_changes_between_members_as_percent_of_their_mean_size": 11.7}, "B2GP-PLYP-D3(BJ) against ωB97M-V": {"on_each_member's_sign": {"agree": 4, "disagree": 0}, "on_each_pair's_order": {"agree": 5, "disagree": 0, "too_close_to_tell": 1}, "mean_difference": -0.05, "mean_absolute_difference_as_percent_of_the_mean_size": 2.6, "mean_absolute_difference_in_changes_between_members_as_percent_of_their_mean_size": 4.5}, "CCSD(T) against ωB97M-V": {"on_each_member's_sign": {"agree": 4, "disagree": 0}, "on_each_pair's_order": {"agree": 6, "disagree": 0}, "mean_difference": 0.04, "mean_absolute_difference_as_percent_of_the_mean_size": 3.4, "mean_absolute_difference_in_changes_between_members_as_percent_of_their_mean_size": 7.7}}}, {"quantity": "the peak of the total cross section for ionisation by electrons, in Å²", "methods_and_checks": ["The binary-encounter-Bethe (BEB) model, on PySCF's Hartree–Fock orbitals with its threshold moved to DFT's ionisation energy, or on G₀W₀'s levels from ωB97X-D3(BJ). Both have core potentials beyond Ne. On 1 measured peak cross section of a transition metal's compound, BEB on Hartree–Fock's levels is off by 0.30 Å² (2.0%), but that is too few to judge."], "members": [{"member": "RuMe", "BEB on Hartree–Fock's levels": 10.1, "BEB on G₀W₀'s levels": 11.7}, {"member": "RuMeF", "BEB on Hartree–Fock's levels": 8.48, "BEB on G₀W₀'s levels": 10.3}, {"member": "RuMeF2", "BEB on Hartree–Fock's levels": 8.97, "BEB on G₀W₀'s levels": 11.1}, {"member": "RuMeF3", "note": "The singlet of RuMeF3 lies too close to its triplet to be sure of its spin.", "BEB on Hartree–Fock's levels": 9.37, "BEB on G₀W₀'s levels": 11.8}], "agreement": {"BEB on G₀W₀'s levels against BEB on Hartree–Fock's levels": {"on_each_member's_sign": {"agree": 4, "disagree": 0}, "on_each_pair's_order": {"agree": 5, "disagree": 1}, "mean_difference": 2.0, "mean_absolute_difference_as_percent_of_the_mean_size": 21.6, "mean_absolute_difference_in_changes_between_members_as_percent_of_their_mean_size": 53.2}}}, {"quantity": "the mean static electronic polarisability, in Å³", "methods_and_checks": ["ωB97M-V without its VV10 term, in PySCF, with all electrons in x2c-TZVPPall and diffuse functions. The polarisability is the electronic part alone, from the dipole in small static fields. The check that follows covers only the members that are marked as within it. On 16 measured polarisabilities (of hydrides, halides, three metallocenes and OsO4), ωB97M-V is off by a mean of 0.31 Å³ (3.6%), which passes the limit of 6% that was set beforehand, as do its trends."], "members": [{"member": "RuMe", "ωB97M-V": 9.22}, {"member": "RuMeF", "ωB97M-V": 7.54}, {"member": "RuMeF2", "ωB97M-V": 7.38}, {"member": "RuMeF3", "note": "The singlet of RuMeF3 lies too close to its triplet to be sure of its spin.", "ωB97M-V": 7.79}]}]}